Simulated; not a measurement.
{"step": "HF* → F* + H*", "face": "NbSi₂(10-12)", "about": "Part of a network of reactions for the thermal atomic layer deposition of NbSi2 on itself. The slab was cut from the crystal at rev-vdW-DF2's lattice (a = 4.810, c = 6.607 Å), and is 7.6 Å thick, with its lowest 52% of atoms held and Si outermost. In rev-vdW-DF2 it had the lowest surface energy, by only 1 to 3%, of 24 endings of 6 low-index faces that aren't polar, each in its smallest cell, at chemical potentials midway between those of the film's equilibria with its two neighbouring solids. In rev-vdW-DF2's tests of this slab with Cl, CO and an adatom, a finer k-mesh than the energies' moved an energy of adsorption by up to 0.006 eV (0.5%), a wider cell (where the site was the same) by 0.01 eV (1.0%), and more held layers by 0.03 eV (2.5%), where the percentages are of those energies' mean size.", "method": "Plane-wave PAW DFT in our DFT code. rev-vdW-DF2 made the structures and vibrations, from starts that learned potentials proposed, and r²SCAN+rVV10, optB88-vdW and RPBE are single points on those structures. optB88-vdW is close kin to rev-vdW-DF2, so their agreement shows little, and RPBE has no dispersion, so it binds large fragments too weakly. A star marks what is adsorbed. Each fragment is alone in its cell on a clean face, where a film that grows is crowded and rough. Energies are electronic, with no zero-point energy unless they say so. The slab is Nb27Si60, with its lowest 45 atoms held, in a cell of 1.53 nm² by 22.5 Å, with a dipole correction. Its k-mesh is 2×2 shifted for structures and 3×3 shifted for energies, which are extrapolated from a Gaussian smearing of 0.2 eV. Each energy had a search for lower electronic states. rev-vdW-DF2's also tested for a magnet, and the other methods have spin only where it found one. Wavenumbers are with the slab held still, so by the reduced mass the stretch of a bond to one of its atoms is too low, by up to about half where that atom is much the lighter. Reactants and products are each at their lowest found, and apart, from runs that aren't among those timed here. Free molecules and solids were relaxed in rev-vdW-DF2 too, in cells and meshes of their own, and each method has one cutoff for them and the slab. Atoms count as bonded within 1.22 times the sum of their covalent radii plus 0.1 Å, and hollows of different stacking aren't told apart.", "search": "The learned potential PET-MAD began 18 scans and 40 guesses with the bonds half made, and refined the lowest, which it also tried at 24 other places. Another learned potential climbed from 32 copies of the lowest tops. DFT tried 4 of the lowest paths, and a lower one may exist. Moves between sites and conformers are taken to be faster than the step. One calculator jumped between all these structures, which is the likely cause of any warning on its trajectory's energy.", "known_errors": ["Against 15 barriers of small molecules on Ru, Rh, Ir and NiAl, derived from measurements (three are those of functionals that match molecular beams, one of them RPBE), the mean absolute error was 0.41 eV (46% of the mean size) in rev-vdW-DF2, 0.50 (55%) in r²SCAN+rVV10, 0.35 (39%) in optB88-vdW and 0.16 (18%) in RPBE. On average rev-vdW-DF2 put the 7 from the gas 0.56 eV (77%) too low, the 5 splittings on the surface 0.29 eV (31%) too low and the 3 recombinations 0.28 eV (22%) too high. In rev-vdW-DF2, 29 differences between them of over 0.2 eV (0.87 on average) were 58% off, and 86% had the right sign. So rev-vdW-DF2 missed our pass mark (0.2 eV and 25%, with differences under 50% off and 85% right in sign). RPBE met it. Trends between faces are barely tested. No measured case had a halogen, a precursor or a large ligand, or was on Mo or a silicide.", "A random 162 steps were searched again on PET-MAD alone, about three times as hard and from another seed. In rev-vdW-DF2 its top was over 0.1 eV lower (about 14% of a typical barrier) in 24, and that much higher in 11. Only 10 of the lower ones were converged saddles that lead to the products, and those were at most 0.5 eV lower.", "As a test of the program alone, VASP made r²SCAN+rVV10 single points on the same structures for 1099 steps of smaller fragments without spin. Its barriers differed from our DFT code's by a mean 0.004 eV (0.6% of their mean size), and by at most 0.03."], "outcome": "The top is a saddle that was converged on DFT's forces, with a negative curvature along its mode. DFT relaxations from its two sides gave the structures before and after it. Those could stop at 0.05 eV/Å, so either may be a shelf and no true minimum.", "top_above_the_reactants_eV": {"rev-vdW-DF2": 0.15, "r²SCAN+rVV10": 0.16, "optB88-vdW": 0.15, "RPBE": 0.34, "range": "0.19 eV, 95% of their mean size (0.01 eV without RPBE)"}, "top_above_the_free_molecule_eV": {"rev-vdW-DF2": -0.06, "r²SCAN+rVV10": -0.08, "optB88-vdW": -0.08, "RPBE": 0.28, "range": "0.36 eV, 288% of their mean size (0.02 eV without RPBE)", "signs": "differ, but only by RPBE's"}, "reaction_energy_eV": {"rev-vdW-DF2": -1.5, "r²SCAN+rVV10": -1.71, "optB88-vdW": -1.53, "RPBE": -1.21, "range": "0.50 eV, 34% of their mean size (0.21 eV without RPBE)", "signs": "agree"}, "rates": {"about": "By transition-state theory, at kT/h over the highest in free energy of the top and the two sides, with no tunnelling, diffusion or count of equivalent paths. Where two fragments meet, a constant is per site, and is to be multiplied by both coverages. The adsorbate's atoms vibrate harmonically on a rigid slab, with imaginary modes and those under 50 cm⁻¹ raised to that, which understates the entropy of what is loosely bound.", "°C": [200, 300, 400], "forward": {"rev-vdW-DF2_zero_point_change_to_the_top_eV": -0.13, "rev-vdW-DF2_prefactor_over_the_top_at_300_°C_per_s": "2.7e+11", "log10_rate_constant_per_s": {"rev-vdW-DF2": [11.2, 11.2, 11.2], "r²SCAN+rVV10": [11.1, 11.1, 11.2], "optB88-vdW": [11.2, 11.2, 11.2], "RPBE": [9.2, 9.6, 9.8], "range": [2.0, 1.6, 1.4], "range_without_RPBE": [0.1, 0.1, 0.0]}}, "backward": {"rev-vdW-DF2_zero_point_change_to_the_top_eV": -0.09, "rev-vdW-DF2_prefactor_over_the_top_at_300_°C_per_s": "1.6e+13", "log10_rate_constant_per_s": {"rev-vdW-DF2": [-3.6, -0.6, 1.5], "r²SCAN+rVV10": [-5.9, -2.5, -0.1], "optB88-vdW": [-3.9, -0.8, 1.3], "RPBE": [-2.5, 0.3, 2.3], "range": [3.4, 2.8, 2.4], "range_without_RPBE": [2.3, 1.9, 1.6]}}, "from_the_gas": {"about": "Of an ideal gas that is trapped at every collision, and then either leaves or takes this step, on 15 sites a nm².", "collisions_per_site_and_s_at_10_Pa": [18000.0, 16000.0, 15000.0], "log10_chance_per_collision": {"rev-vdW-DF2": [-0.8, -1.0, -1.2], "r²SCAN+rVV10": [-0.7, -0.9, -1.0], "optB88-vdW": [-0.7, -0.9, -1.0], "RPBE": [-4.4, -4.0, -3.7], "range": [3.7, 3.1, 2.7], "range_without_RPBE": [0.1, 0.1, 0.2]}}}, "in_rev-vdW-DF2": {"apart": {"HF*": "no bond to the slab", "F*": "F to 1 Nb and 1 Si", "H*": "H to 1 Nb and 1 Si"}, "along_the_path": {"before": {"eV_against_the_top_on_the_structures_mesh": -0.16, "parting_F1–H2_Å": 0.97, "bonded": "F to 1 Nb"}, "top": {"eV_against_the_top_on_the_structures_mesh": 0.0, "parting_F1–H2_Å": 1.22, "bonded": "F to 1 Nb; H to 1 Nb and 1 Si"}, "after": {"eV_against_the_top_on_the_structures_mesh": -1.16, "parting_F1–H2_Å": 2.68, "bonded": "F to 1 Nb and 1 Si; H to 1 Nb and 1 Si"}}, "at_the_top": {"bonds_to_the_slab_Å": {"F1–Nb(s)": [2.24], "H2–Si(s)": [1.79], "H2–Nb(s)": [2.23]}, "own_bonds_Å": {"F1–H2": 1.22}, "bader_charge_e": -0.5, "bader_charges_e": {"F1": -0.7, "H2": 0.2}, "work_function_eV": {"clean": 4.98, "with_it": 5.12}, "d_band_centre_of_the_bonded_atoms_when_clean_eV": 0.64, "largest_move_of_a_slab_atom_Å": 0.12, "wavenumbers_cm-1": "920i 98 240 374 709 994", "structure_Å": "F1 0.00 0.00 1.57; H2 -0.95 -0.65 1.16; Nb(s) 0.32 -0.25 -0.63; Si(s) -2.07 -1.48 0.04"}}, "notes": ["No barrier was sought between the gas and its adsorbed state."], "run_times": ["a search for a fragment's poses with the learned potential PET-MAD (89 atoms): 125 s on 16 vCPUs (AMD EPYC).", "a search for a step's saddles with the learned potential PET-MAD (89 atoms): 405 s on 16 vCPUs (AMD EPYC).", "rev-vdW-DF2 search for a saddle and its ends in our DFT code, with the learned potential PET-MAD choosing the steps, 2 runs (89 atoms): 291 to 582 s each on 16 vCPUs (AMD EPYC).", "rev-vdW-DF2 relaxation of a slab in our DFT code (87 atoms): 33 s on 16 vCPUs (AMD EPYC).", "rev-vdW-DF2 single point on a slab in our DFT code, with a search for lower electronic states, 3 runs (87 to 89 atoms): 16 to 232 s each on 16 vCPUs (AMD EPYC).", "r²SCAN+rVV10 single point on a slab in our DFT code, with a search for lower electronic states, 2 runs (87 to 89 atoms): 126 to 141 s each on 16 vCPUs (AMD EPYC).", "optB88-vdW single point on a slab in our DFT code, with a search for lower electronic states, 2 runs (87 to 89 atoms): 36 to 37 s each on 16 vCPUs (AMD EPYC).", "RPBE single point on a slab in our DFT code, with a search for lower electronic states, 2 runs (87 to 89 atoms): 31 s each on 16 vCPUs (AMD EPYC).", "searches for saddles and their ends with a learned potential, and not DFT (89 atoms): 19 s on one shared H100.", "rev-vdW-DF2 force constants of an adsorbate by finite differences in our DFT code (89 atoms): 114 s on 16 vCPUs (AMD EPYC)."]}